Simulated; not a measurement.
{"property": "hyperfine couplings of a paramagnetic defect, as ESR and ENDOR would see them", "host": "β-Si₃N₄", "formula": "Si3N4", "defect": "P on a site of Si", "symbol": "P_Si", "charge": -2, "spin_S": "1/2", "method": "Every coupling is calculated by DFT, and not measured, in the plane-wave PAW program VASP 6.6.1 (a patched build), with the tensors as in Szász, Hornos, Marsman and Gali (Phys. Rev. B 88, 075202). Each is under its method's name: the screened hybrid HSE06; DD-PBE0, an unscreened hybrid with a share of 1/ε∞ = 0.248 of exact exchange (with ε∞ from r²SCAN in our DFT code); the meta-GGA r²SCAN; or the GGA PBEsol. With less exact exchange a trapped carrier tends to spread further. The cell has 168 sites, on r²SCAN's lattice from our DFT code, with the Γ point alone, a cutoff of 400 eV and the PAW files N, P_GW and Si_GW. The starting structure and the spin came from an earlier search over sites, shapes and spins, in r²SCAN and HSE06 in our DFT code. HSE06 relaxed it at that spin, aiming at forces under 0.05 eV/Å. Each method was then made self-consistent at that one structure and spin, from HSE06's orbitals. The contact term includes VASP's perturbative term for the core's polarisation at N, which VASP finds with a GGA's potential in every method. It leaves out the frozen core's polarisation at P and Si. The calculation is scalar-relativistic, with no spin–orbit coupling, and so has no g shift and no orbital term. It has no vibrations either. Nuclear spins, moments and abundances are from EasySpin's table, after Stone (IAEA INDC(NDS)-0658 and 0650).", "lab_check": "For nuclei other than transition-metal guests' own, the method passed its check against 73 measured couplings of 45 centres: HSE06's median error in a coupling's size was 7%, with 65 within 30%. DD-PBE0's was 7%, r²SCAN's 10% and PBEsol's 19%. HSE06's median error in 16 measured quadrupole couplings' sizes was 8%, and 58 of 71 centres had the point group of their source's model. Signs weren't checked, and many of the measured values were read from abstracts or from others' tables. Another 8 measured centres have no finished calculation.", "known_error": "In tests in HSE06 on a few centres, the largest coupling of the atom with the most spin changed by up to 7% in a cell twice as large (5 centres, in SiC, AlN, Si₃N₄ and HfO₂), by up to 3% with a higher cutoff and finer grids (9 centres), and by under 1% when relaxed further (10). In the first two of those tests, weaker couplings changed by up to 11% and 6%. All of those were at the Γ point. For five more centres in smaller cells of InGaZnO₄, In₂O₃ and ZnO, three of them at a mean-value point, the higher cutoff and finer grids changed none by over 4%. In narrower gaps the spin reaches further, and the errors are larger: for Se⁺ in Si, in PBEsol, 512 sites on a mesh changed the nearest Si's coupling by about 20%, and a weaker one by over a factor of two. Each PAW file was tested on a few small radicals or free ions, against all-electron X2C in PySCF in the same functional, with the coupling's operator by our own code. Each isotope below has VASP's error in a for the worst test with s-like spin, and for the worst with pure p or d spin, whose a comes from polarisation alone, where there was such a test. Those errors are percentages of the all-electron HSE06 value, and a positive one lies on the side away from zero. With p or d spin, much of r²SCAN's and PBEsol's difference from HSE06 in a is this error in the core's treatment, so b and the atoms' spins compare the functionals more fairly. The field gradients weren't tested in that way. Quadrupole couplings of B, Zn, Ga, Ge and In may be somewhat off. Searching 61 defects again, with three times the random moves, found a lower state at 7 of their 183 stable charges (4%).", "definitions": "Couplings are for H = S·A·I, with the state's whole spin S, and include the sign of the isotope's magnetic moment. The isotropic part a is the contact term. The axial part b is half of the dipolar principal value of largest size, so an axial tensor has a + 2b along its axis and a − b across it. At g = 2, 28.0 MHz splits a line by 1 mT. Vzz is the electric field gradient's principal value of largest size, and η is |Vxx − Vyy|/|Vzz|. In the methods other than HSE06, b and Vzz are from the principal values whose axes lie nearest to HSE06's. An atom's spin is the net spin, in electrons, of all the space that is nearer to it than to any other atom, so a vacancy's is shared among its neighbours. The parts by angular momentum are those within its PAW sphere, which misses much of a diffuse orbital and can take in some of a neighbour's. Places are in Å from the defect's middle. They and the axes are in the Cartesian frame of the primitive cell below. A small v is a vacancy.", "notes": ["In the search this charge was never the lowest, at any Fermi level in the gap, so it would be seen only out of equilibrium, as after light or irradiation."], "structure_in_HSE06": {"in_words": "One P lies between the sites, with 2 N at 1.73 to 1.76 Å. A 4-fold site of Si is empty, 1.66 Å from the P.", "atoms_as_element_x_y_z_spin": ["P -0.75 0.31 0.16 0.57", "N -0.71 -1.40 -0.13 0.05", "N 0.53 0.70 1.30 0.06", "N 2.22 -1.42 -0.14 0.00", "N 0.75 0.75 -1.72 0.10"]}, "spin_on_all_atoms_by_element": {"HSE06": {"N": 0.32, "P": 0.57, "Si": 0.11}, "DD-PBE0": {"N": 0.32, "P": 0.57, "Si": 0.11}, "r²SCAN": {"N": 0.32, "P": 0.56, "Si": 0.11}, "PBEsol": {"N": 0.34, "P": 0.52, "Si": 0.14}}, "isotopes": {"³¹P": {"I": "1/2", "γ/2π_MHz/T": 17.251, "natural_abundance_percent": 100.0, "tests_on_radicals": {"with s-like spin": {"all_electron_a_in_HSE06_MHz": 1159, "VASP's_error_percent": {"HSE06": 2, "r²SCAN": -4, "PBEsol": 3}}, "with pure p spin": {"all_electron_a_in_HSE06_MHz": 131, "VASP's_error_percent": {"HSE06": 14, "r²SCAN": -21, "PBEsol": 31}}, "VASP's_error_in_b_in_HSE06_percent": -1}}, "¹⁴N": {"I": "1", "γ/2π_MHz/T": 3.078, "Q_barn": 0.02044, "natural_abundance_percent": 99.632, "tests_on_radicals": {"with s-like spin": {"all_electron_a_in_HSE06_MHz": 127, "VASP's_error_percent": {"HSE06": 2, "r²SCAN": 13, "PBEsol": 5}}, "with pure p spin": {"all_electron_a_in_HSE06_MHz": 26.2, "VASP's_error_percent": {"HSE06": 6, "r²SCAN": 67, "PBEsol": 22}}, "VASP's_error_in_b_in_HSE06_percent": 3}}, "²⁹Si": {"I": "1/2", "γ/2π_MHz/T": -8.465, "natural_abundance_percent": 4.6832, "tests_on_radicals": {"with s-like spin": {"all_electron_a_in_HSE06_MHz": -416, "VASP's_error_percent": {"HSE06": 1, "r²SCAN": -5, "PBEsol": 2}}, "with pure p spin": {"all_electron_a_in_HSE06_MHz": -145, "VASP's_error_percent": {"HSE06": 3, "r²SCAN": -15, "PBEsol": 8}}, "VASP's_error_in_b_in_HSE06_percent": -1}}}, "about_the_shells": "No symmetry was imposed on the runs. The approximate point group has those of the crystal's operations that keep the nearby atoms within 0.07 Å (0.2 Å in a flexible network, if its bonds match), and the main spins and their couplings within 15%, in HSE06 or on a mesh if one was run. Spins and tensors are averaged over it, since the supercell and its k-point often have less symmetry than the defect. Where they split like nuclei by more than that, the group found is too low. A shell is the nuclei of one element that lie about as far from the defect's middle and whose principal values match within about 5% of the largest, by symmetry or by chance. Its values are their mean, and its place, neighbours and axis are those of one of them. Only the defect's own atoms, those with the most spin and the most strongly coupled are given, and none that lies nearly as close to the defect's image in the next cell. The values are for one frozen structure, whose spin can be gathered on fewer atoms than ESR finds. A real centre that hops or tunnels between like distortions shows their average, and one on another of the host's sites may differ.", "approximate_point_group": "C1", "shells": [{"nucleus": "³¹P", "count": 1, "role": "the defect's own and the one with the most spin in HSE06", "place_Å": "-0.75 0.31 0.16", "neighbours": "2 N at 1.73 to 1.76 Å", "spin_on_each_atom": {"HSE06": 0.573, "DD-PBE0": 0.574, "r²SCAN": 0.562, "PBEsol": 0.523}, "spin_in_its_sphere_in_HSE06": {"s": 0.022, "p": 0.352, "d": 0.012}, "isotropic_a_MHz": {"HSE06": 331, "DD-PBE0": 327, "r²SCAN": 444, "PBEsol": 238}, "axial_b_MHz": {"HSE06": 261, "DD-PBE0": 261, "r²SCAN": 256, "PBEsol": 234}, "principal_values_in_HSE06_MHz": [852, 83.5, 56.4], "axis_of_b_in_HSE06": "-0.49 -0.27 0.83"}, {"nucleus": "¹⁴N", "count": 1, "place_Å": "0.75 0.75 -1.72", "from_the_nearest_atom_with_the_most_spin_Å": 2.45, "neighbours": "2 Si at 1.64 Å", "spin_on_each_atom": {"HSE06": 0.102, "DD-PBE0": 0.102, "r²SCAN": 0.104, "PBEsol": 0.102}, "spin_in_its_sphere_in_HSE06": {"s": 0.013, "p": 0.058}, "isotropic_a_MHz": {"HSE06": 37.6, "DD-PBE0": 37.6, "r²SCAN": 40.2, "PBEsol": 32.8}, "core's_part_of_a_in_HSE06_MHz": -3.73, "axial_b_MHz": {"HSE06": 4.47, "DD-PBE0": 4.47, "r²SCAN": 4.68, "PBEsol": 4.23}, "principal_values_in_HSE06_MHz": [46.5, 33.2, 33.1], "axis_of_b_in_HSE06": "0.74 0.24 -0.63", "quadrupole_coupling_eQVzz/h_MHz": {"HSE06": -1.45, "DD-PBE0": -1.45, "r²SCAN": -1.43, "PBEsol": -1.4}, "η_in_HSE06": 0.49}, {"nucleus": "²⁹Si", "count": 2, "place_Å": "-1.44 -1.85 -1.62", "from_the_nearest_atom_with_the_most_spin_Å": 2.89, "neighbours": "4 N at 1.72 to 1.75 Å", "spin_on_each_atom": {"HSE06": 0.012, "DD-PBE0": 0.012, "r²SCAN": 0.013, "PBEsol": 0.014}, "spin_in_its_sphere_in_HSE06": {"s": 0.003, "p": 0.004, "d": 0.002}, "isotropic_a_MHz": {"HSE06": -32.7, "DD-PBE0": -32.7, "r²SCAN": -35.3, "PBEsol": -38.1}, "axial_b_MHz": {"HSE06": -1.95, "DD-PBE0": -1.95, "r²SCAN": -2.06, "PBEsol": -2.04}, "principal_values_in_HSE06_MHz": [-36.6, -31.0, -30.5], "axis_of_b_in_HSE06": "0.85 0.00 0.52"}, {"nucleus": "²⁹Si", "count": 1, "place_Å": "-1.50 -1.88 1.32", "from_the_nearest_atom_with_the_most_spin_Å": 2.59, "neighbours": "4 N at 1.72 to 1.75 Å", "spin_on_each_atom": {"HSE06": 0.042, "DD-PBE0": 0.042, "r²SCAN": 0.042, "PBEsol": 0.046}, "spin_in_its_sphere_in_HSE06": {"s": 0.001, "p": 0.004, "d": 0.011}, "isotropic_a_MHz": {"HSE06": -13.0, "DD-PBE0": -13.1, "r²SCAN": -11.4, "PBEsol": -15.9}, "axial_b_MHz": {"HSE06": -2.1, "DD-PBE0": -2.09, "r²SCAN": -2.24, "PBEsol": -2.5}, "principal_values_in_HSE06_MHz": [-17.2, -11.4, -10.5], "axis_of_b_in_HSE06": "-0.04 0.82 0.57"}, {"nucleus": "¹⁴N", "count": 1, "place_Å": "-3.12 -1.22 1.31", "from_the_nearest_atom_with_the_most_spin_Å": 3.04, "neighbours": "3 Si at 1.72 to 1.75 Å", "spin_on_each_atom": {"HSE06": 0.042, "DD-PBE0": 0.042, "r²SCAN": 0.043, "PBEsol": 0.043}, "spin_in_its_sphere_in_HSE06": {"s": 0.002, "p": 0.019}, "isotropic_a_MHz": {"HSE06": 4.28, "DD-PBE0": 4.28, "r²SCAN": 5.38, "PBEsol": 3.54}, "core's_part_of_a_in_HSE06_MHz": -1.5, "axial_b_MHz": {"HSE06": 1.69, "DD-PBE0": 1.7, "r²SCAN": 1.85, "PBEsol": 1.68}, "principal_values_in_HSE06_MHz": [7.67, 2.62, 2.55], "axis_of_b_in_HSE06": "0.66 0.74 -0.08", "quadrupole_coupling_eQVzz/h_MHz": {"HSE06": -2.48, "DD-PBE0": -2.49, "r²SCAN": -2.45, "PBEsol": -2.3}, "η_in_HSE06": 0.16}, {"nucleus": "¹⁴N", "count": 1, "place_Å": "0.53 0.70 1.30", "from_the_nearest_atom_with_the_most_spin_Å": 1.76, "neighbours": "2 Si at 1.73 Å and 1 P at 1.76 Å", "spin_on_each_atom": {"HSE06": 0.057, "DD-PBE0": 0.057, "r²SCAN": 0.058, "PBEsol": 0.058}, "spin_in_its_sphere_in_HSE06": {"s": 0.001, "p": 0.025}, "isotropic_a_MHz": {"HSE06": 1.05, "DD-PBE0": 1.03, "r²SCAN": 3.62, "PBEsol": -0.31}, "core's_part_of_a_in_HSE06_MHz": -2.17, "axial_b_MHz": {"HSE06": 2.6, "DD-PBE0": 2.6, "r²SCAN": 2.76, "PBEsol": 2.5}, "principal_values_in_HSE06_MHz": [6.24, -1.78, -1.31], "axis_of_b_in_HSE06": "0.90 0.05 -0.42", "quadrupole_coupling_eQVzz/h_MHz": {"HSE06": -2.95, "DD-PBE0": -2.96, "r²SCAN": -2.9, "PBEsol": -2.7}, "η_in_HSE06": 0.5}, {"nucleus": "²⁹Si", "count": 1, "place_Å": "2.36 4.77 1.29", "from_the_nearest_atom_with_the_most_spin_Å": 5.55, "neighbours": "4 N at 1.73 to 1.74 Å", "spin_on_each_atom": {"HSE06": 0.001, "DD-PBE0": 0.001, "r²SCAN": 0.001, "PBEsol": 0.002}, "spin_in_its_sphere_in_HSE06": {"s": 0.001}, "isotropic_a_MHz": {"HSE06": -5.55, "DD-PBE0": -5.46, "r²SCAN": -6.69, "PBEsol": -8.88}, "axial_b_MHz": {"HSE06": -0.2, "DD-PBE0": -0.2, "r²SCAN": -0.21, "PBEsol": -0.2}, "principal_values_in_HSE06_MHz": [-5.94, -5.41, -5.31], "axis_of_b_in_HSE06": "0.04 1.00 -0.06"}, {"nucleus": "²⁹Si", "count": 1, "place_Å": "-1.44 -1.82 -4.51", "from_the_nearest_atom_with_the_most_spin_Å": 5.18, "neighbours": "4 N at 1.72 to 1.74 Å", "spin_on_each_atom": {"HSE06": 0.001, "DD-PBE0": 0.001, "r²SCAN": 0.002, "PBEsol": 0.002}, "spin_in_its_sphere_in_HSE06": {"s": 0.001, "p": 0.001}, "isotropic_a_MHz": {"HSE06": -4.86, "DD-PBE0": -4.79, "r²SCAN": -5.93, "PBEsol": -7.84}, "axial_b_MHz": {"HSE06": -0.31, "DD-PBE0": -0.3, "r²SCAN": -0.34, "PBEsol": -0.39}, "principal_values_in_HSE06_MHz": [-5.48, -4.6, -4.51], "axis_of_b_in_HSE06": "0.36 0.57 0.74"}], "agreement_between_methods": {"about": "Each is against HSE06. The overlap is 1 − Σ|s − s′|/Σ(|s| + |s′|) over all atoms, and is 1 where their spins are the same. The counts and the mean are over the shells above that have a principal value of 5 MHz or more in HSE06, and the mean is of the changes' sizes, in the principal value whose axis lies nearest to that of HSE06's largest. DD-PBE0 has nearly HSE06's share of exact exchange in this host, so their agreement is little test.", "DD-PBE0": {"overlap_of_the_atoms'_spins": 1.0, "shells_with_the_same_sign_of_a": "8 of 8", "same_strongest_shell": true, "mean_change_in_the_largest_principal_value_percent": 1}, "r²SCAN": {"overlap_of_the_atoms'_spins": 0.99, "shells_with_the_same_sign_of_a": "8 of 8", "same_strongest_shell": true, "mean_change_in_the_largest_principal_value_percent": 17}, "PBEsol": {"overlap_of_the_atoms'_spins": 0.95, "shells_with_the_same_sign_of_a": "7 of 8", "same_strongest_shell": true, "mean_change_in_the_largest_principal_value_percent": 27}}, "host_crystal": {"space_group": "P6_3/m", "primitive_cell_Å": ["0.0000 0.0000 -2.9061", "3.8027 -6.5865 0.0000", "-7.6055 0.0000 0.0000"], "supercell_matrix": [[0, 2, 1], [0, 1, -1], [-4, -1, 0]], "nearest_image_Å": 13.2}, "run_times": ["a rough start in PBEsol or PBEsol+U, an HSE06 relaxation, and the couplings in HSE06 and then in the three other methods, in VASP (168 atoms): 2,297 s on 16 vCPUs (Intel Xeon)."]}